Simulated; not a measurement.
{"formula": "Ba2As2S5", "space_group": "Pca2_1", "property": "surface energy and band edges", "of": {"face": "(1 0 0)", "termination": "S (out of AsS), with As (out of AsS) at 0.18 Å and S at 0.74 Å beneath it as cut"}, "method": {"name": "r²SCAN+rVV10 on a slab, with HSE06 for the band edges that are marked so", "program": "dft", "known_error": "In our tests on ten faces, ionisation energies were on average 0.4 eV off in HSE06 and 0.8 in r²SCAN, and up to 1.1 and 1.7 too low (MgO), and seven faces' affinities 0.3 and 0.4 eV off on average, and up to 0.9 and 1.2; the surface energy is untested."}, "notes": ["The band edges are the crystal's own, and leave out the face's states in the gap.", "The cut isn't flat, but goes round some atoms.", "The slab is bare and stoichiometric. A learned potential (PET-OMat) chose its cut and starting positions, from which r²SCAN+rVV10 relaxed it, with its middle held. A reconstruction may have been missed.", "The remaining notes are on the crystal's structure and ground state.", "The gap in r²SCAN+rVV10 is typically 20 to 30% too narrow, by our tests."], "structure": {"cell": {"a": 17.268, "b": 9.254, "c": 11.926}, "sites": [["Ba", "4a", 0.0734, 0.0032, 0], ["Ba", "4a", 0.0751, 0.5061, 0.0117], ["Ba", "4a", 0.1756, 0.5007, 0.346], ["Ba", "4a", 0.1777, 0.9878, 0.3533], ["As", "4a", 0.0062, 0.7211, 0.274], ["As", "4a", 0.1269, 0.1415, 0.66], ["As", "4a", 0.13, 0.7728, 0.7016], ["As", "4a", 0.2403, 0.2731, 0.0832], ["S", "4a", 0.0042, 0.5171, 0.7626], ["S", "4a", 0.0385, 0.9518, 0.7289], ["S", "4a", 0.052, 0.7482, 0.4505], ["S", "4a", 0.0734, 0.2093, 0.4968], ["S", "4a", 0.1168, 0.7615, 0.1789], ["S", "4a", 0.1317, 0.2359, 0.1785], ["S", "4a", 0.1811, 0.7553, 0.8738], ["S", "4a", 0.1968, 0.2462, 0.9045], ["S", "4a", 0.2124, 0.9464, 0.6192], ["S", "4a", 0.2427, 0.508, 0.5968]], "relaxed_in": "r²SCAN+rVV10", "starting_structure": "a measured one from the Crystallography Open Database", "slab": {"atoms": 144, "thickness_A": 34.5, "surface_cell": {"a": 9.25, "b": 11.93, "gamma": 90.0}}}, "values": {"surface_energy_J_per_m2": 0.55, "ionisation_energy_eV": 5.55, "electron_affinity_eV": 4.03, "ionisation_energy_hse06_eV": 5.81, "electron_affinity_hse06_eV": 3.8, "gap_at_face_eV": 1.19, "filled_surface_states_above_valence_top_eV": 0.33, "tensile_surface_stress_averaged_over_directions_N_per_m": -0.1, "outer_atoms_move_out_from_slab_middle_A": {"S": 0.05}}, "ground_state": {"method": "r²SCAN+rVV10", "program": "dft", "energy_above_hull_meV_per_atom": 0, "magnetic_order": "none"}, "notes_on_the_results": {"notes": ["The cut breaks 10.9 Ba–S (3.21 to 3.68 Å) bonds per nm², besides 0.9 Ba–S (4.06 Å) contacts, for the two new faces together.", "Another cut of this face gives 0.55 J/m²."]}, "run_times": {"this_property": ["The learned potential PET-OMat, first guess at the structure, which DFT may not use (72 atoms): 16 s on 4 vCPUs (AMD EPYC).", "The learned potential PET-OMat, screening and relaxations of candidate slabs, 7 runs: from 8 s (at most 128 atoms) to 12 min (at most 200 atoms, 10 faces) on 16 vCPUs (AMD EPYC), summing to 21 min.", "r²SCAN+rVV10 relaxation in a fixed cell, 8 runs (cell with vacuum): from 1.8 min (72 atoms, 4 k-points, 8 steps) to 6.8 min (216 atoms, 2 k-points, 7 steps) on 16 vCPUs (Intel Xeon), summing to 35 min.", "r²SCAN+rVV10 single point, 20 runs: from 21 s (72 atoms, 9 k-points) to 6.4 min (216 atoms, 3 k-points, cell with vacuum) on 16 vCPUs, summing to 51 min.", "r²SCAN+rVV10 single point (216 atoms, 18 k-points, cell with vacuum): 18 min on 32 vCPUs (Intel Xeon).", "r²SCAN+rVV10 single point with band energies, 6 runs: from 27 s (72 atoms, 4 k-points, bands at 1 k-point) to 23 min (216 atoms, 2 k-points, bands at 9 k-points, cell with vacuum) on 16 vCPUs (Intel Xeon), summing to 60 min.", "HSE06 single point with band energies (72 atoms, 4 k-points, bands at 3 k-points): 2.7 min on 32 vCPUs (AMD EPYC).", "HSE06 single point, 4 runs (cell with vacuum): from 6.0 min (72 atoms, 4 k-points) to 15 min (144 atoms, 2 k-points) on 16 vCPUs (Intel Xeon), summing to 43 min.", "Together these used 67 vCPU-hours.", "These runs were for 7 cuts of its faces together."]}}